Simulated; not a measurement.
{"formula": "Sn", "space_group": "Im-3m", "property": "orbital make-up of the electronic states", "method": {"name": "r²SCAN, with Löwdin's projections of the states", "program": "our DFT code", "known_error": "In our tests on 61 crystals, our DFT code and VASP agreed within 0.05 eV on a centre and 1 point on a share nine times in ten, but another choice of orbitals often changes a share by 10 to 60% of itself, and typically moves a centre by 0.1 eV, or by 0.3 for an early metal's d and 0.7 for a metal's p."}, "notes": ["Our DFT code projects the states on free atoms' orbitals, made orthogonal by Löwdin's method, and our own script averages over energy, so counts and shares are approximate.", "A shell's centre is the mean energy of the middle 80% of its filled states, over all its element's atoms, and its marks are the means around their 10% and 90% points. Its count includes its share of the bonds, so a formally empty shell has one too.", "Energies are from the Fermi level, and states are counted down to −17 eV. A shell may have gaps between its marks, so its centre is a mean and needn't be a level. Weight in a distant band can pull a mark far out, and the centre too.", "Densities of states are of both spins, and are converged to about 5%, except beside narrow peaks and in dips. Those at the Fermi level are averaged over about 0.1 eV, so beside a steep edge they take in its tail.", "The rest of the states lies in shells that aren't named, such as most elements' outer s, or in no orbital, as between the atoms.", "These states are calculated without spin–orbit coupling, which would split Sn 5p.", "The remaining notes are on the crystal's structure and ground state.", "r²SCAN puts grey tin, the reference for Sn, about 0.1 eV per atom too far below white tin, the metal (against the real difference in Mehl et al., arXiv:2010.07168). So a metal's formation energy can be about 0.1 eV too high for each Sn atom, as our fit to measured intermetallics also finds, with a wide scatter. That changes its energy above the hull only where elemental Sn is a competing phase."], "caution": "The crystal's structure or ground state is in some doubt; see the notes after the results.", "structure": {"cell": {"a": 3.772}, "sites": [["Sn", "2a", 0, 0, 0]], "relaxed_in": "r²SCAN", "starting_structure": "a calculated one from the Materials Project"}, "values": {"filled_shells": {"Sn 5s": {"electrons_per_atom": 1.7, "centre_eV": -6.52, "lower_mark_eV": -10.0, "upper_mark_eV": -1.9}, "Sn 5p": {"electrons_per_atom": 2.3, "centre_eV": -3.3, "lower_mark_eV": -8.6, "upper_mark_eV": -0.5}}, "states_at_the_fermi_level_per_eV_per_atom": 0.55, "mean_states_per_eV_per_atom_in_ranges_from_the_fermi_level": {"−1.5 to 0 eV": 0.53, "−0.3 to 0 eV": 0.56, "0 to 0.3 eV": 0.55, "0 to 1.5 eV": 0.55}, "shares_at_the_fermi_level_percent": {"Sn 5p": 84, "Sn 5s": 13, "the rest": 3}, "states_at_the_fermi_level_per_eV_per_atom_of_its_element": {"Sn 5s": 0.073, "Sn 5p": 0.46}}, "ground_state": {"method": "r²SCAN", "program": "our DFT code", "energy_above_hull_meV_per_atom": 246, "magnetic_order": "none"}, "notes_on_the_results": {"notes": ["Within 1.5 eV of the Fermi level the density of states, per eV and atom and averaged over about 0.1 eV, is highest (0.57) at −0.50 eV. Within 1.5 eV of the Fermi level it is lowest (0.48) at the lower end of that range.", "The remaining notes are on the crystal's structure and ground state.", "Another structure of this formula, a measured one (COD 9008568) in space group Fd-3m, lies 246 meV per atom below the crystal."]}, "run_times": {"this_property": ["Our DFT code, r²SCAN single point with density of states (1 atom, 13×13×13 k-mesh, 24×24×24 k-mesh for the density of states): 7 s on 4 vCPUs (Intel Xeon)."]}}